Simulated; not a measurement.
{"formula": "AuSe", "space_group": "C2/m", "property": "orbital make-up of the electronic states", "method": {"name": "r²SCAN, with Löwdin's projections of the states", "program": "our DFT code", "known_error": "In our tests on 61 crystals, our DFT code and VASP agreed within 0.05 eV on a centre and 1 point on a share nine times in ten, but another choice of orbitals often changes a share by 10 to 60% of itself, and typically moves a centre by 0.1 eV, or by 0.3 for an early metal's d and 0.7 for a metal's p."}, "notes": ["Our DFT code projects the states on free atoms' orbitals, made orthogonal by Löwdin's method, and our own script averages over energy, so counts and shares are approximate.", "A shell's centre is the mean energy of the middle 80% of its filled states, over all its element's atoms, and its marks are the means around their 10% and 90% points. Its count includes its share of the bonds, so a formally empty shell has one too.", "Energies are from the Fermi level, and states are counted down to −12 eV, or −17 for Se 4p. A shell may have gaps between its marks, so its centre is a mean and needn't be a level. Weight in a distant band can pull a mark far out, and the centre too.", "Densities of states are of both spins, and are converged to about 5%, except beside narrow peaks and in dips. Those at the Fermi level are averaged over about 0.1 eV, so beside a steep edge they take in its tail.", "The rest of the states lies in shells that aren't named, such as most elements' outer s, or in no orbital, as between the atoms. Most metals' empty p shells aren't projected on, so their neighbours' counts and shares take in part of that weight.", "These states are calculated without spin–orbit coupling, which would split Au 5d and Se 4p.", "The remaining notes are on the crystal's structure and ground state.", "A crystal with this formula and space group has been made, but this one began from another, predicted structure, and needn't have the same arrangement of atoms."], "values": {"filled_shells": {"Au 5d": {"electrons_per_atom": 9.6, "centre_eV": -3.83, "lower_mark_eV": -5.6, "upper_mark_eV": -2.4}, "Se 4p": {"electrons_per_atom": 4.3, "centre_eV": -4.03, "lower_mark_eV": -6.7, "upper_mark_eV": -1.4}}, "states_at_the_fermi_level_per_eV_per_atom": 0.11, "mean_states_per_eV_per_atom_in_ranges_from_the_fermi_level": {"−1.5 to 0 eV": 0.32, "−0.3 to 0 eV": 0.2, "0 to 0.3 eV": 0.05, "0 to 1.5 eV": 0.18}, "shares_at_the_fermi_level_percent": {"Au 5d": 43, "Se 4p": 40, "the rest": 16}, "states_at_the_fermi_level_per_eV_per_atom_of_its_element": {"Au 5d": 0.094, "Se 4p": 0.089}}, "structure": {"cell": {"a": 5.835, "b": 7.15, "c": 4.809, "beta": 108.69}, "sites": [["Au", "4e", 0.25, 0.25, 0], ["Se", "4i", 0.2163, 0, 0.6389]], "relaxed_in": "r²SCAN", "starting_structure": "a calculated one from the Alexandria database"}, "ground_state": {"method": "r²SCAN", "program": "our DFT code", "energy_above_hull_meV_per_atom": 39, "magnetic_order": "none"}, "notes_on_the_results": {"notes": ["Within 1.5 eV of the Fermi level the density of states, per eV and atom and averaged over about 0.1 eV, is highest (0.85) at the lower end of that range. Within 1.5 eV of the Fermi level it is lowest (0.041) at +0.20 eV.", "The remaining notes are on the crystal's structure and ground state.", "The crystal lies 39 meV per atom above another structure of this formula, a measured one (COD 1510294) in space group C2/m too but with its atoms arranged differently."]}, "run_times": {"this_property": ["Our DFT code, r²SCAN single point with density of states (4 atoms, 8×8×8 k-mesh, 15×15×15 k-mesh for the density of states): 10 s on 16 vCPUs (AMD EPYC)."]}}